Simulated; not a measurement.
{"formula": "MgZnSe2", "space_group": "Pmn2_1", "property": "Seebeck coefficient against doping and temperature", "of": {"carriers": "holes"}, "method": {"name": "Boltzmann equation at a constant relaxation time, on r²SCAN's bands with spin–orbit coupling and without rVV10", "program": "The DFT code and BoltzTraP2 26.3.1"}, "notes": ["BoltzTraP2 interpolated the bands from 112 k-points that symmetry leaves distinct, and misses further points near the edges by about 1 meV.", "Each mass is that of one parabolic band with as many holes and the same conductivity or Seebeck coefficient.", "The values without an axis are for grains of all orientations side by side.", "While one sign of carrier conducts, the coefficient depends on how the relaxation time changes with energy, and not on its length. The second set of values has scattering in proportion to the density of states, which in doped crystals missed measurements by more, nearly always falling short, and sometimes had the wrong sign.", "Doping only moves the Fermi level in the static crystal's bands, which is crude at 10²¹ per cm³. Phonon drag and polarons are left out, and whether the crystal can be so doped or so heated isn't calculated.", "The remaining notes are on the crystal's structure and ground state.", "The gap in r²SCAN+rVV10 is typically 20 to 30% too narrow, by our tests."], "caution": "Some of these results are doubtful; see the notes after them.", "values": {"net_doping_per_cm3": [1e+18, 1e+19, 1e+20, 1e+21], "seebeck_coefficient_microvolt_per_K": {"300 K": [535, 341, 164, 49], "600 K": [638, 440, 248, 95], "900 K": [698, 500, 305, 136]}, "seebeck_coefficient_with_scattering_by_density_of_states_microvolt_per_K": {"300 K": [444, 256, 111, 18], "600 K": [565, 369, 185, 46], "900 K": [626, 428, 236, 74]}, "seebeck_coefficient_by_axis_microvolt_per_K": {"a": {"300 K": [519, 326, 158, 51], "600 K": [633, 436, 247, 98], "900 K": [699, 501, 307, 142]}, "b": {"300 K": [557, 360, 172, 45], "600 K": [642, 444, 250, 90], "900 K": [695, 497, 301, 128]}, "c": {"300 K": [539, 344, 165, 49], "600 K": [638, 441, 249, 97], "900 K": [698, 500, 305, 136]}}, "conductivity_over_relaxation_time_1e18_per_ohm_m_s": {"300 K": [0.025, 0.25, 2.4, 20], "600 K": [0.023, 0.23, 2.3, 20], "900 K": [0.021, 0.21, 2.1, 19]}, "conductivity_over_relaxation_time_by_axis_1e18_per_ohm_m_s": {"a": {"300 K": [0.031, 0.3, 2.7, 22], "600 K": [0.026, 0.26, 2.5, 22], "900 K": [0.023, 0.23, 2.3, 21]}, "b": {"300 K": [0.018, 0.18, 1.9, 16], "600 K": [0.018, 0.18, 1.8, 15], "900 K": [0.017, 0.17, 1.6, 14]}, "c": {"300 K": [0.028, 0.28, 2.7, 23], "600 K": [0.026, 0.26, 2.5, 22], "900 K": [0.024, 0.24, 2.3, 21]}}, "fermi_level_below_the_valence_band_top_eV": {"300 K": [-0.09, -0.03, 0.05, 0.23], "600 K": [-0.24, -0.12, 0.01, 0.21], "900 K": [-0.42, -0.25, -0.06, 0.19]}, "conductivity_mass_in_electron_masses": {"300 K": [1.1, 1.1, 1.2, 1.4], "600 K": [1.2, 1.2, 1.2, 1.4], "900 K": [1.3, 1.3, 1.3, 1.5]}, "seebeck_mass_in_electron_masses": {"300 K": [1.4, 1.4, 1.5, 1.6], "600 K": [1.5, 1.5, 1.6, 1.7], "900 K": [1.6, 1.6, 1.6, 1.8]}, "highest_power_factor_over_relaxation_time_1e10_W_per_m_K2_s": {"300 K": 6.8, "600 K": 19, "900 K": 35}, "doping_at_that_power_factor_per_cm3": {"300 K": 2e+20, "600 K": 5e+20, "900 K": 1e+21}, "seebeck_coefficient_at_that_power_factor_microvolt_per_K": {"300 K": 131, "600 K": 132, "900 K": 136}, "gap_of_these_bands_eV": 2.45}, "structure": {"cell": {"a": 4.079, "b": 7.131, "c": 6.657}, "sites": [["Mg", "2a", 0, 0.0864, 0], ["Zn", "2a", 0, 0.4209, 0.499], ["Se", "2a", 0, 0.0958, 0.6168], ["Se", "2a", 0, 0.4262, 0.129]], "relaxed_in": "r²SCAN+rVV10", "starting_structure": "a calculated one from the Alexandria database"}, "ground_state": {"method": "r²SCAN+rVV10", "program": "dft", "energy_above_hull_meV_per_atom": 27, "magnetic_order": "none"}, "notes_on_the_results": {"notes": ["The bands have a gap of 2.45 eV, against a gap of 2.56 eV without spin–orbit coupling.", "Within 0.3 eV of their top, the valence bands have maxima at Γ (one valley) and at Γ (one valley, 0.03 eV lower).", "The highest power factor is sought among the dopings of 10¹⁷ to 10²¹ per cm³ that give the coefficient the carriers' own sign, and leave the Fermi level within 0.5 eV of the gap. At 900 K it is still rising at one of those limits."], "on_the_method": {"known_error": "In our only tests with gaps over 1 eV in r²SCAN, on three oxides and TiCoSb, whose gaps reach 2.2 eV, it fell short of all 14 measured coefficients, typically by a third."}}, "run_times": {"this_property": ["r²SCAN single point, 2 runs (8 atoms): 9 s (54 k-points) and 15 s (192 k-points) on 4 vCPUs (AMD EPYC).", "r²SCAN single point with band energies, 2 runs (8 atoms, 54 k-points): 8 s (bands at 4 k-points) and 14 s (bands at 87 k-points) on 4 vCPUs (AMD EPYC).", "r²SCAN+SOC single point with band energies, 3 runs (8 atoms, 54 k-points): from 15 s (bands at 25 k-points) to 28 s (bands at 55 k-points) on 16 vCPUs, summing to 71 s.", "r²SCAN+SOC single point with band energies (8 atoms, 54 k-points, bands at 4 k-points): 25 s on 4 vCPUs (AMD EPYC).", "BoltzTraP2, band interpolation and Boltzmann transport (8 atoms, 16 bands, 112 irreducible k-points): 15 s on 4 vCPUs (AMD EPYC).", "BoltzTraP2, band interpolation and search for valleys (8 atoms, 16 bands, 112 irreducible k-points): 11 s on 4 vCPUs (AMD EPYC).", "Together these used 25 vCPU-minutes."]}}